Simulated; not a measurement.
{"formula": "HfCoSb", "space_group": "F-43m", "property": "point defect", "of": {"defect": "Te on Sb's site"}, "method": {"name": "DD-RSH-CAM supercell at one k-point, with the atoms held where r²SCAN left them after a search in PBEsol, and corrected for its size", "program": "VASP 6.6.1, with our DFT code for the band gap and the permittivities, and pydefect 0.10.1 for the correction", "known_error": "Seventeen donors' levels were 0.19 eV from measured ones on average, but the six deeper than 0.1 eV were 0.4 off and the worst 1.7."}, "notes": ["Charges from +1 to −1 were calculated, in a supercell of 48 atoms whose images lie 10.4 Å apart. There, at one mean-value k-point, away from Γ, VASP relaxed ten defect structures with PBEsol, and then, with r²SCAN, the best at each charge that the defect held. A relaxation stops, often at its first step in the second functional, once it is predicted to gain under 4 meV more in the first or 8 meV in the second, and that gain is counted. One that runs out of steps may have up to 50 meV left. The size correction (after Kumagai and Oba) uses a static permittivity of 24.", "The remaining notes are on the crystal's structure and ground state.", "The gap in r²SCAN is typically 20 to 30% too narrow, by our tests."], "caution": "Some of these results are doubtful; see the notes after them.", "values": {"host_band_gap_eV": 1.23, "stable_charges": null, "transition_levels": null}, "structure": {"cell": {"a": 6.028}, "sites": [["Hf", "4a", 0, 0, 0], ["Co", "4c", 0.25, 0.25, 0.25], ["Sb", "4b", 0.5, 0.5, 0.5]], "relaxed_in": "r²SCAN", "starting_structure": "a calculated one from the Open Quantum Materials Database"}, "ground_state": {"method": "r²SCAN", "program": "our DFT code", "energy_above_hull_meV_per_atom": 0, "magnetic_order": "none"}, "notes_on_the_results": {"notes": ["VASP then ran DD-RSH-CAM on two of the defect's structures and on the perfect cell, with the atoms held. Those are the states that were stable in r²SCAN or might become so, and the hybrid hasn't tested any other charge. The valence-band top is the perfect cell's highest level, moved by r²SCAN's step from its k-point to the true top, and the gap of 1.2 eV is DD-RSH-CAM's by our DFT code. These values leave out spin–orbit coupling, which narrows the ground state's gap by 0.03 eV. DD-RSH-CAM's share of exact exchange falls from 100% at short range to 6% at long range, which is the inverse of the crystal's electronic permittivity, and is half way between at 0.3 Å. Where a band edge is made of d levels whose shell isn't full, DD-RSH-CAM's gap can be far too wide: by 1 to 3 eV in the monoxides from MnO to NiO (Liu et al., 2020, J. Phys.: Condens. Matter 32, 015502). In our tests it is 0.7 eV too wide in TiO₂, whose shell is empty, and in LiCoO₂, whose cobalt has no moment, it is 6.5 eV where HSE06 gives 4.2.", "The defect seems to be neutral at every Fermi level, with no level found in the gap. No positive state was found to be stable in the gap. No negative state was found to be stable in the gap.", "Counting from the valence-band top, the study from r²SCAN's energies, in HSE06's gap of 1.5 eV, has (+1/0) shallow, about 0.034 eV from the conduction-band bottom by a hydrogen-like model.", "At a charge of 0, with one unpaired electron, it has 4 Co at 2.58 Å and 6 Hf at 3.04 Å, where Sb had 4 Co at 2.61 Å and 6 Hf at 3.01 Å.", "At a charge of 0 a carrier has a wide orbital, which in so small a cell gains up to 0.12 eV too much by exchange with itself, so it may be bound that much less.", "At a charge of 0 the host's own atoms have taken moments in the hybrid, which the runs without spin lack. That can make it far too stable, so these levels and energies can't be trusted. At a charge of −1 the extra electrons spread widely from each of the search's usual starting structures that settled in PBEsol, whose conduction band lies too low. So four distorted starting structures were relaxed again at a k-point where that band lies 0.32 eV higher. None gave a settled structure with those electrons localised in the gap. A DX centre isn't ruled out.", "In our runs such a defect very seldom keeps an odd electron at every Fermi level, so another stable charge and its level may well have been missed. Only the nearest neighbours are listed, so longer bonds may be left out."]}, "run_times": {"this_property": ["Our DFT code, r²SCAN DFPT permittivity and Born charges with their ground state (3 atoms, 7×7×7 k-mesh, further k-points of its own for the field's response): 12 s on 4 vCPUs (AMD EPYC).", "Our DFT code, RPA@r²SCAN dielectric matrix at one q-point with its ground state (3 atoms, 2×2×2 k-mesh, 492 empty bands, 150 eV screening cutoff): 2 s on 4 vCPUs (AMD EPYC).", "Our DFT code, DD-RSH-CAM single point (3 atoms, 7×7×7 k-mesh): 23 s on 16 vCPUs (Intel Xeon).", "Our DFT code, DD-RSH-CAM's screened stand-in single point with band energies (3 atoms, 7×7×7 k-mesh, bands at 4 k-points): 34 s on 16 vCPUs (Intel Xeon).", "Our DFT code, r²SCAN single point (3 atoms, 6×6×6 k-mesh): 4 s on 4 vCPUs (Intel Xeon).", "Our DFT code, HSE06 single point with band energies (3 atoms, 7×7×7 k-mesh, bands at 4 k-points): 31 s on 16 vCPUs (Intel Xeon).", "Our DFT code, r²SCAN single point with band energies (3 atoms, 7×7×7 k-mesh, bands at 4 k-points): 3 s on 4 vCPUs (Intel Xeon).", "Our DFT code, r²SCAN DFPT Γ-point phonons, permittivity and Born charges with their ground state (3 atoms, 7×7×7 k-mesh, further k-points of its own for the field's response): 13 s on 4 vCPUs (AMD EPYC).", "pydefect, finite-size charge corrections, 10 runs: 1 to 3 s each on 4 vCPUs, summing to 20 s.", "Its runs, timed or not, include those on the perfect crystal, and the semilocal search for the defect's structures."]}}